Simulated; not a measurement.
{"formula": "Li3Zr4F19", "space_group": "P-1", "property": "band gap", "method": {"name": "HSE06, without phonons or spin–orbit coupling, but for the values that name the coupling", "program": "dft"}, "notes": ["Coordinates of k are in the reciprocal axes of the conventional cell."], "values": {"band_gap_eV": 8.1, "gap_type": "direct", "valence_top_at": "zone-boundary point k = (0, 0.5, 0)", "conduction_bottom_at": "zone-boundary point k = (0, 0.5, 0)", "least_direct_gap_eV": 8.1, "band_gap_with_spin_orbit_eV": 8.1}, "structure": {"cell": {"a": 5.415, "b": 10.793, "c": 12.726, "alpha": 107.3, "beta": 92.37, "gamma": 103.09}, "sites": [["Li", "2i", 0.0235, 0.3408, 0.4422], ["Li", "2i", 0.0983, 1.0018, 0.2997], ["Li", "2i", 0.2156, 0.2406, 0.9881], ["Zr", "2i", 0.1668, 0.6246, 0.1294], ["Zr", "2i", 0.3617, 0.8834, 0.8665], ["Zr", "2i", 0.3987, 0.5522, 0.7091], ["Zr", "2i", 0.4365, 0.1622, 0.5539], ["F", "2i", 0.0016, 0.7753, 0.1524], ["F", "2i", 0.0867, 0.796, 0.9399], ["F", "2i", 0.1005, 0.4852, 0.7956], ["F", "2i", 0.1354, 0.4322, 0.0037], ["F", "2i", 0.1305, 0.95, 0.7882], ["F", "2i", 0.1748, 0.5069, 0.5692], ["F", "2i", 0.1577, 0.0837, 0.6274], ["F", "2i", 0.2063, 0.1816, 0.4353], ["F", "2i", 0.2333, 0.7173, 0.718], ["F", "2i", 0.2523, 0.7498, 0.4986], ["F", "2i", 0.2892, 0.3952, 0.3531], ["F", "2i", 0.3335, 0.7484, 0.2858], ["F", "2i", 0.3557, 0.0401, 0.2059], ["F", "2i", 0.3645, 0.0693, 0.9878], ["F", "2i", 0.374, 0.9818, 0.4168], ["F", "2i", 0.3572, 0.3479, 0.6285], ["F", "2i", 0.3964, 0.5174, 0.1868], ["F", "2i", 0.4548, 0.6949, 0.0599], ["F", "2i", 0.4599, 0.2817, 0.145]], "relaxed_in": "r²SCAN", "starting_structure": "a measured one from the Crystallography Open Database"}, "ground_state": {"method": "r²SCAN", "program": "dft", "energy_above_hull_meV_per_atom": 21, "band_gap_eV": 6.59, "magnetic_order": "none"}, "notes_on_the_results": {"notes": ["The valence bands are as high at the zone-boundary point k = (0, 0, 0.5), to within 0.01 eV.", "Spin–orbit coupling doesn't change the gap in r²SCAN on this structure, and so is taken not to change HSE06's."], "on_the_method": {"known_error": "In our tests on 19 halides to which it gave over 6 eV, HSE06 was 2 eV narrower than the measured gap on average."}}, "run_times": {"this_property": ["HSE06 single point with band energies (52 atoms, 12 k-points, bands at 4 k-points): 47 s on 32 vCPUs (AMD EPYC).", "r²SCAN+SOC single point with band energies (52 atoms, 20 k-points, with a search for the band edges over many further k-points): 61 s on 16 vCPUs (AMD EPYC).", "Together these used 41 vCPU-minutes.", "Of these, the runs added for a study of the band edges with spin–orbit coupling (methods run: r²SCAN+SOC) used 16 vCPU-minutes.", "A calculation may also rest on runs that weren't added for it."]}}